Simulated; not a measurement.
{"formula": "Hf(HPO3)2", "space_group": "P-3", "property": "electric field gradients and quadrupole couplings", "method": {"name": "r²SCAN+rVV10", "program": "dft", "known_error": "In our tests on 74 crystals, 83 quadrupole couplings of various elements lay typically 10% from the measured ones, and within 25% four times in five, though small ones can be far off."}, "notes": ["The gradients are for atoms at rest. Vzz is the tensor's principal value of largest size. A coupling is the size of eQVzz/h, for the isotope's tabulated quadrupole moment Q (Stone, IAEA, INDC(NDS)-0833, 2021).", "Spin–orbit coupling is left out, which can move the gradients at and beside Hf. In our tests it moved some heavy elements' by next to nothing, and Bi's in Bi₂Se₃ by over half.", "Our tests had no ²H. Where water or a CH₃, NH₃ or NH₄ group turns, a measured coupling is an average, and can be far smaller.", "The remaining notes are on the crystal's structure and ground state.", "The gap in r²SCAN+rVV10 is typically 20 to 30% too narrow, by our tests."], "values": {"sites": {"Hf": {"Vzz_1e21_V_per_m2": 6.73, "asymmetry": 0.0, "isotope": "177Hf", "quadrupole_coupling_size_MHz": 549, "highest_NQR_line_MHz": 118}, "H": {"Vzz_1e21_V_per_m2": 1.73, "asymmetry": 0.0, "isotope": "2H", "quadrupole_coupling_size_MHz": 0.12, "highest_NQR_line_MHz": 0.09}, "P": {"Vzz_1e21_V_per_m2": -3.34, "asymmetry": 0.0}, "O": {"Vzz_1e21_V_per_m2": 8.85, "asymmetry": 0.07, "Vzz_axis": "towards a neighbouring P", "isotope": "17O", "quadrupole_coupling_size_MHz": 5.48, "highest_NQR_line_MHz": 1.64}}}, "structure": {"cell": {"a": 5.382, "c": 5.347}, "sites": [["Hf", "1a", 0, 0, 0], ["H", "2d", "1/3", "2/3", 0.4361], ["P", "2d", "1/3", "2/3", 0.6966], ["O", "6g", 0.1363, 0.3582, 0.78]], "relaxed_in": "r²SCAN+rVV10", "starting_structure": "a calculated one from the Open Quantum Materials Database"}, "ground_state": {"method": "r²SCAN+rVV10", "program": "dft", "energy_above_hull_meV_per_atom": 0, "magnetic_order": "none"}, "notes_on_the_results": {"notes": ["Among the atoms of O, Vzz lies along 3 different directions.", "By Löwdin's projections, O's p orbital along the axis of Vzz holds 1.55 electrons, and the two across it 1.77 each on average. These counts move charge from anions to cations, so they compare only between sites with like neighbours, and to about 0.03 electron. In our tests such counts followed large changes of a gradient, but not always those of about 10%."]}, "run_times": {"this_property": ["r²SCAN+rVV10 single point with electric field gradients (11 atoms, 324 k-points): 13 s on 4 vCPUs (Intel Xeon).", "r²SCAN+rVV10 single point (11 atoms, 324 k-points): 17 s on 4 vCPUs (Intel Xeon).", "Together these used 2.0 vCPU-minutes."]}}